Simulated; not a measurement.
{"formula": "MgB4", "space_group": "Pnma", "property": "relaxed structure and ground state", "method": {"name": "r²SCAN+D3", "program": "dft", "in_general": "The crystal is relaxed with density functional theory in a plane-wave PAW code, using r²SCAN+D3, with spin. That is r²SCAN, a meta-GGA functional, with the D3(BJ) correction for dispersion forces. DFT starts from a learned potential's guess (PET-MAD or PET-OMat) where that lies near the starting structure, and from the starting structure too where the guess goes far. A few collinear magnetic orders are tried wherever a moment survives, and the relaxation keeps the starting symmetry unless such an order lowers it. All this is at 0 K, for perfectly ordered crystals, without zero-point energy, spin–orbit coupling or a Hubbard U. D3 adds an attraction between pairs of atoms, whose strength goes by their elements and their numbers of neighbours. It is used with Becke–Johnson damping and without its three-body term. D4 has one, but its pair terms differ too, since they depend on charges and have other fitted numbers. In the binding between layers, chains or molecules, that difference outweighed the triples in about half of 38 crystals that we compared. For some elements the pairs' strength can change abruptly with the number of neighbours, which put steps of up to 75 meV per atom in the energies of their measured crystals as we scaled the cells. Such steps turned up with Cr, Mn, Fe, Co, Ni, Ge, Mo, Tc, Ru, Pd, In, Sn, W, Re, Tl and Pb, though seldom with some of them."}, "structure": {"cell": {"a": 5.449, "b": 4.363, "c": 7.377}, "sites": [["Mg", "4c", 0.0446, 0.25, 0.1389], ["B", "4c", 0.0523, 0.25, 0.6477], ["B", "4c", 0.2206, 0.25, 0.8477], ["B", "8d", 0.1336, 0.0581, 0.4374]], "relaxed_in": "r²SCAN+D3", "starting_structure": "a measured one from the Crystallography Open Database", "before_relaxation": {"space_group": "Pnma", "cell": {"a": 5.464, "b": 4.428, "c": 7.472}, "sites": [["Mg", "4c", 0.051, 0.25, 0.136], ["B", "4c", 0.059, 0.25, 0.646], ["B", "4c", 0.225, 0.25, 0.843], ["B", "8d", 0.13, 0.058, 0.434]]}}, "values": {"volume_Å3_per_atom": 8.77, "density_g_per_cm3": 2.56, "formation_energy_eV_per_atom": -0.185, "band_gap_eV": 0.45, "least_direct_gap_eV": 0.9, "magnetic_order": "none"}, "measured": ["Measured at an unlisted temperature: a = 5.464 Å, b = 4.428 Å and c = 7.472 Å (Comptes Rendus Hebdomadaires des Seances de l'Academie des Sciences, Serie C, Sciences Chimiques 275, 41, 1972; COD 1511477). The relaxed volume is 3.0% smaller. In the measured cell, the relaxed fractional coordinates put every atom within 0.05 Å of its measured place."], "notes_on_the_results": {"notes": ["Relaxed MgB₄: space group Pnma, 20 atoms in the primitive cell, 8.77 Å³ per atom, 2.56 g/cm³", "Neighbours: Mg has 11 B at 2.35 to 2.74 Å [2 more B at 2.96 Å]. B1 has 6 B at 1.74 to 1.82 Å and 2 Mg at 2.74 Å. B2 has 4 B (2 at 1.70, 1 at 1.74 and 1 at 1.81 Å) and 3 Mg (1 at 2.35 and 2 at 2.62 Å). B3 has 5 B at 1.68 to 1.82 Å and 3 Mg (1 at 2.41, 1 at 2.46 and 1 at 2.66 Å). The shortest Mg–Mg distance is 3.03 Å.", "Formation energy: −0.185 eV per atom, from hcp Mg (space group P6_3/mmc) and α-rhombohedral B (space group R-3m).", "Magnetism: no moments survive from a start with parallel spins.", "Band gap (r²SCAN+D3): 0.45 eV, indirect, from Γ to a point near k = (0.35, 0, 0.48). The least direct gap is 0.90 eV, at a point near k = (0, 0, 0.15). Here k is in the reciprocal axes of the conventional cell."]}, "run_times": {"this_calculation": ["r²SCAN+D3 single point, 2 runs (20 atoms): 8 s (224 k-points) and 11 s (48 k-points, spin-polarised) on 4 vCPUs (AMD EPYC).", "r²SCAN+D3 relaxation (20 atoms, 96 k-points, 9 steps): 12 s on 16 vCPUs (AMD EPYC).", "r²SCAN+D3 single point with band energies (20 atoms, 120 k-points, bands at 150 k-points): 6 s on 16 vCPUs (AMD EPYC).", "r²SCAN+D3 single point with band energies (20 atoms, 120 k-points, bands at 21 k-points): 6 s on 4 vCPUs (AMD EPYC).", "s-dftd3, D3 dispersion energies at several volumes (20 atoms): 1 s on 4 vCPUs (AMD EPYC).", "Together these used 6.5 vCPU-minutes."]}}